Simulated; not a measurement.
{"formula": "LaThN2I", "space_group": "P2_1/m", "property": "effective masses", "method": {"name": "r²SCAN+rVV10 without spin–orbit coupling or phonons, as the bare bands' conductivity masses, averaged over each edge's carriers at 300 K", "program": "The DFT code and BoltzTraP2 26.3.1", "known_error": "We have no test on the bands of thorium, whose masses depend strongly on the functional."}, "notes": ["A carrier's mass is the harmonic mean over directions.", "The distance to the next band is the least at one k-point, among the states within 0.1 eV of the edge.", "Values are capped at 50 mₑ. A heavier mass is only rough, and the interpolation's noise can make it far too light.", "In reality an actinide's 5f bands are much changed by spin–orbit coupling and by correlation, which are left out, so the figures for any edge that is made of them are only a rough guide.", "Coordinates of k are in the reciprocal axes of the conventional cell.", "The remaining notes are on the crystal's structure and ground state.", "The gap in r²SCAN+rVV10 is typically 20 to 30% too narrow, by our tests."], "caution": "Some of these results are doubtful; see the notes after them.", "structure": {"cell": {"a": 7.46, "b": 4.282, "c": 8.322, "beta": 105.96}, "sites": [["La", "2e", 0.1529, 0.25, 0.4177], ["Th", "2e", 0.1426, 0.25, 0.9066], ["N", "2e", 0.9845, 0.25, 0.112], ["N", "2e", 0.9955, 0.25, 0.633], ["I", "2e", 0.5429, 0.25, 0.2542]], "relaxed_in": "r²SCAN+rVV10", "starting_structure": "a calculated one from the Alexandria database"}, "values": {"electron_mass_mₑ": 0.86, "electron_masses_by_direction_mₑ": {"at 10° from the normal to the ab plane": 0.75, "along b": 0.8, "at 10° from a": 1.1}, "electron_density_of_states_mass_mₑ": 1.8, "effective_density_of_conduction_states_at_300_K_per_cm3": 5.8e+19, "conduction_bottom_at": "zone-boundary point k = (0.5, 0.5, 0)", "distance_to_the_next_conduction_band_eV": 0.0, "hole_mass_mₑ": 1.6, "hole_masses_by_direction_mₑ": {"along b": 0.66, "along c": 2.6, "normal to the bc plane": "over 50"}, "hole_density_of_states_mass_mₑ": 5.8, "effective_density_of_valence_states_at_300_K_per_cm3": 3.5e+20, "valence_top_at": "near k = (0.03, 0.32, −0.48)", "distance_to_the_next_valence_band_eV": 0.16}, "ground_state": {"method": "r²SCAN+rVV10", "program": "dft", "energy_above_hull_meV_per_atom": 10, "magnetic_order": "none"}, "notes_on_the_results": {"notes": ["Two bands meet at the conduction bottom, to within 5 meV.", "Holes, whose edge lies at a point near k = (0.03, 0.32, −0.48): 0.66 mₑ along b, 2.59 along c and 67 normal to the bc plane, with a harmonic mean of 1.57. Their density-of-states mass, with all bands and valleys, is 5.80 mₑ. At the edge's own wavevector, the next band lies 0.35 eV lower. Among the states within 0.1 eV of the edge, that vertical distance falls to about 0.16 eV.", "HSE06 puts the conduction bottom at zone-boundary point k = (0.5, 0, 0), so the electrons' masses may differ from these.", "The remaining notes are on the crystal's structure and ground state.", "The crystal lies 10 meV per atom above another structure of this formula, one from our own calculations in space group I4mm."]}, "run_times": {"this_property": ["r²SCAN+rVV10 single point with band energies, 6 runs (10 atoms, 36 k-points): from 6 s (bands at 117 k-points) to 26 s (bands at 320 k-points) on 16 vCPUs, summing to 97 s.", "r²SCAN+rVV10 single point with band energies (10 atoms, 36 k-points, bands at 1 k-point): 8 s on 4 vCPUs (AMD EPYC).", "BoltzTraP2, band interpolation and Boltzmann transport (10 atoms, 6 bands, 689 irreducible k-points): 21 s on 4 vCPUs (AMD EPYC).", "Together these used 28 vCPU-minutes."]}}